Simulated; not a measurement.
{"material": "amorphous SiO₂/largely crystalline HfO₂ with an oxide layer of 75% P and 25% Ta", "family": "dipole layers between amorphous silica and largely crystalline hafnia", "design": {"dopant": "Ta", "codopant": "P", "share": 75}, "added_cations_1e14_per_cm2": {"P": 5.44, "Ta": 1.81}, "method": "Learned potentials made this structure. NEP89 quenched the two films, and PET-MAD relaxed them, and then, with every mass set to 25 u, melted the middle of the stack at 5000 K, held it at 3200 K for 4.5 ps, cooled it to 1400 K in 9 ps and then to 100 K, and relaxed it. r²SCAN at 500 eV (PAW, Γ point, dipole correction) then relaxed it for up to 12 steps, towards 0.12 eV/Å. Atoms tagged 0 stayed where the potentials put them, and those tagged 2 moved as one body. The undoped stacks' and crystalline oxides' values were calculated beforehand in the DFT code, with the same PAW files. A threshold shift is the vacuum step of a blank, which is the same stack with a layer of HfO₂, less this stack's. In trials with P alone, no chain of bonds joined the silica to the hafnia in 3 of 16 cells. The shift of such a cell is that of two separate faces with the oxide between them, and not of a bonded gate stack.", "check_against_measurements": "This method missed its check: for six elements, differences between mean shifts were 0.32 V off, where 0.25 was allowed and predicting no change gives 0.44. That supports a large change's direction, and not its size. The other quantities are unchecked.", "limits": "There is no silicon channel, gate metal or fixed charge, and the layer was put at the interface by hand. The potentials have no explicit long-range electrostatics. PET-MAD's energies favour large dipoles more than r²SCAN's do, so it probably exaggerates differences between layers. The slab's free faces can set its gap. The melt's height is fixed by an assumed volume for each oxide, which the added thickness mostly repeats.", "note": "This is one small glass. Its step scatters from glass to glass by 0.6 to 1.2 V, depending on the layer, so only the mean of many is a prediction. A state's shares are as the DFT code divides it among the atoms, and another division would give other shares.", "zero_of_the_shifts": "The blank only adds HfO₂ to HfO₂, which should shift nothing, yet its vacuum step lies 0.26 ± 0.05 V from that of the stack with no layer, for an unknown cause. So the zero of these shifts is unsure by about that much, and those from the blank were mostly more negative than the measured ones.", "left_out_of_the_mean_because": "the gap was under 0.2 eV", "r2SCAN": {"vacuum_step_hafnia_less_silica_eV": -2.346, "slab_gap_eV": 0.017, "highest_filled_state_shares": {"O": 0.94, "Si": 0.05, "Hf": 0.0, "P": 0.01, "Ta": 0.0}, "lowest_empty_state_shares": {"O": 0.51, "Si": 0.01, "Hf": 0.0, "P": 0.48, "Ta": 0.0}, "threshold_shift_V": 1.056, "largest_force_left_eV_per_angstrom": 0.268, "dopants": {"P": {"effective_coordination_number": 3.68, "oxygen_bond_angstrom": 1.535, "share_of_its_oxygens_on_Si": 0.0, "share_of_its_oxygens_on_Hf": 0.55}, "Ta": {"effective_coordination_number": 4.47, "oxygen_bond_angstrom": 1.901, "share_of_its_oxygens_on_Si": 0.1, "share_of_its_oxygens_on_Hf": 0.6}}, "Si_O_Si_bridges": 47, "oxygens_on_one_Si": 2, "O_O_bonds": 0}, "structure_from_the_learned_potentials": {"cell_angstrom": [10.5, 10.5, 30.0], "elements": "O O O Si O Si Si Si Si O O O Si O O Si O O Si O Si O O Si O Si O Si O Si O O O O O Si O O Si O Si O O O O O O Si O O O O O O O Si O Si Si Si Si O Si O O O O O Si O O O O Hf O Hf Hf O O O O O O O O O Hf Hf O O O Hf O Hf O O O O Hf O Hf O O O Hf O Hf Hf O O O O Hf Hf Hf O Hf Hf O Hf O O O Hf Hf Hf O O O Hf O Hf O O O O O O O O Hf O O O P P O O O O O Ta O O Ta O O O O O P P O P O P O O O O O O", "tags": "1010011110010111110000110000100011111101010100100001000111101011010101002212212212222111212111222221221121112122122111121111221212211121211112221111111111111111111111111111", "positions_angstrom": [[2.994, 5.306, 9.926], [8.64, 5.703, 7.453], [2.352, 9.835, 9.019], [5.654, 4.928, 6.643], [6.681, 10.021, 8.752], [6.017, 0.985, 9.029], [0.665, 3.982, 11.804], [3.409, 4.827, 11.416], [1.646, 4.839, 9.147], [6.353, 4.644, 8.089], [8.553, 8.902, 7.334], [0.718, 2.399, 12.087], [1.719, 0.686, 8.434], [8.354, 0.888, 11.932], [7.722, 6.17, 11.744], [9.266, 10.154, 11.35], [4.616, 1.049, 9.86], [0.344, 10.408, 11.682], [2.967, 1.622, 5.865], [2.766, 3.223, 5.554], [8.082, 9.222, 8.832], [2.188, 3.916, 7.922], [7.764, 7.849, 9.662], [1.356, 1.143, 11.341], [8.873, 7.211, 5.306], [7.969, 4.474, 8.3], [9.904, 9.843, 5.294], [2.728, 4.519, 6.507], [9.763, 4.667, 12.133], [0.227, 0.651, 5.835], [0.451, 7.987, 6.675], [4.494, 1.259, 5.371], [7.455, 3.454, 11.996], [9.132, 10.087, 9.716], [8.389, 4.529, 9.823], [2.52, 8.271, 9.377], [1.345, 1.512, 9.752], [6.06, 8.102, 11.718], [8.563, 2.838, 5.912], [4.084, 3.344, 11.318], [8.208, 5.837, 5.882], [7.043, 1.877, 9.92], [2.876, 1.287, 7.459], [5.693, 1.479, 12.156], [8.455, 3.114, 7.526], [5.592, 3.574, 5.778], [2.053, 4.692, 12.321], [9.53, 8.482, 6.121], [0.432, 0.506, 7.45], [6.58, 5.996, 5.835], [1.726, 0.815, 5.172], [1.236, 7.754, 10.177], [4.114, 5.325, 6.769], [0.811, 6.047, 8.461], [7.326, 1.817, 5.496], [7.575, 7.706, 11.282], [2.926, 0.986, 11.832], [4.299, 1.718, 11.318], [4.514, 7.635, 11.748], [1.43, 6.865, 7.209], [7.163, 1.924, 11.554], [1.761, 5.754, 6.058], [8.328, 4.708, 11.435], [0.707, 4.076, 10.166], [8.563, 4.352, 5.226], [4.366, 6.012, 11.978], [5.712, 1.647, 7.61], [3.833, 8.126, 10.37], [5.797, 2.002, 6.039], [8.636, 8.765, 11.936], [2.737, 7.598, 7.84], [9.898, 2.016, 5.531], [8.216, 3.02, 23.014], [9.69, 10.019, 24.399], [9.242, 8.479, 16.907], [9.692, 3.019, 24.399], [1.853, 8.269, 23.296], [6.908, 8.322, 21.14], [0.486, 4.767, 24.766], [2.966, 6.519, 23.011], [7.009, 4.812, 21.3], [5.687, 6.521, 22.817], [8.545, 1.27, 24.827], [3.294, 4.769, 24.825], [8.214, 6.522, 23.015], [10.404, 4.291, 17.833], [6.006, 3.147, 20.56], [3.037, 8.26, 19.55], [0.485, 8.27, 24.769], [6.795, 5.62, 18.978], [5.686, 10.019, 22.818], [5.679, 9.915, 20.705], [4.375, 6.543, 18.779], [0.281, 6.577, 20.655], [0.439, 3.018, 22.811], [5.734, 1.269, 24.774], [2.968, 3.019, 23.01], [8.545, 8.271, 24.828], [4.44, 3.018, 24.401], [3.781, 10.324, 20.045], [7.103, 1.27, 23.303], [3.292, 1.27, 24.824], [3.619, 8.848, 17.582], [1.619, 9.927, 18.48], [7.105, 4.77, 23.301], [2.305, 3.508, 18.342], [5.914, 6.512, 20.651], [10.406, 9.928, 20.772], [0.437, 10.018, 22.812], [6.244, 10.404, 18.752], [0.437, 6.52, 22.812], [8.546, 4.772, 24.826], [5.816, 6.57, 17.36], [7.101, 8.271, 23.304], [1.855, 4.768, 23.296], [3.918, 2.716, 20.248], [3.054, 4.892, 19.703], [2.684, 1.425, 19.579], [9.725, 4.858, 20.507], [4.437, 10.019, 24.402], [1.648, 8.469, 21.046], [8.143, 3.03, 19.836], [7.743, 3.557, 17.194], [8.573, 4.723, 18.74], [1.854, 1.27, 23.295], [9.69, 6.52, 24.398], [9.641, 8.16, 21.006], [5.734, 4.768, 24.771], [1.467, 1.15, 21.122], [4.438, 6.518, 24.401], [5.689, 3.018, 22.817], [5.514, 0.64, 16.894], [1.762, 4.839, 21.169], [2.174, 9.761, 15.843], [3.292, 8.269, 24.823], [6.872, 8.06, 18.113], [0.485, 1.27, 24.766], [6.434, 1.268, 21.174], [3.367, 0.847, 17.505], [9.254, 10.192, 19.098], [9.92, 2.738, 20.87], [2.965, 10.02, 23.011], [8.214, 10.02, 23.014], [5.733, 8.269, 24.776], [1.171, 6.246, 15.281], [9.514, 7.01, 17.214], [5.687, 2.756, 18.374], [2.414, 7.174, 15.297], [5.532, 4.686, 16.697], [7.436, 0.147, 16.523], [1.778, 4.859, 15.714], [7.95, 9.604, 17.95], [4.79, 10.08, 15.414], [9.304, 1.018, 21.364], [3.804, 8.504, 14.997], [0.46, 2.186, 19.058], [5.844, 2.362, 15.973], [0.973, 2.372, 16.571], [4.644, 4.938, 20.821], [9.631, 6.734, 18.742], [1.496, 3.286, 14.971], [0.851, 3.135, 17.866], [8.387, 6.088, 16.788], [2.594, 9.993, 17.27], [4.495, 8.066, 20.822], [6.25, 3.384, 17.053], [1.88, 6.572, 19.311], [5.108, 7.385, 15.646], [3.918, 8.343, 13.14], [0.171, 3.43, 14.332], [0.284, 6.364, 14.14], [0.441, 6.719, 16.66]]}, "structure_after_r2SCAN": {"cell_angstrom": [10.5, 10.5, 30.0], "elements": "O O O Si O Si Si Si Si O O O Si O O Si O O Si O Si O O Si O Si O Si O Si O O O O O Si O O Si O Si O O O O O O Si O O O O O O O Si O Si Si Si Si O Si O O O O O Si O O O O Hf O Hf Hf O O O O O O O O O Hf Hf O O O Hf O Hf O O O O Hf O Hf O O O Hf O Hf Hf O O O O Hf Hf Hf O Hf Hf O Hf O O O Hf Hf Hf O O O Hf O Hf O O O O O O O O Hf O O O P P O O O O O Ta O O Ta O O O O O P P O P O P O O O O O O", "tags": "1010011110010111110000110000100011111101010100100001000111101011010101002212212212222111212111222221221121112122122111121111221212211121211112221111111111111111111111111111", "positions_angstrom": [[3.007, 5.297, 9.895], [8.64, 5.703, 7.453], [2.341, 9.834, 9.033], [5.654, 4.928, 6.643], [6.681, 10.021, 8.752], [6.018, 0.981, 9.02], [0.722, 3.993, 11.698], [3.438, 4.812, 11.369], [1.664, 4.85, 9.113], [6.353, 4.644, 8.089], [8.553, 8.902, 7.334], [0.826, 2.444, 12.184], [1.719, 0.686, 8.434], [8.351, 0.895, 11.951], [7.818, 6.164, 11.764], [9.261, 10.164, 11.358], [4.624, 1.011, 9.87], [0.331, 10.449, 11.729], [2.967, 1.622, 5.865], [2.766, 3.223, 5.554], [8.082, 9.222, 8.832], [2.188, 3.916, 7.922], [7.784, 7.848, 9.673], [1.384, 1.135, 11.369], [8.873, 7.211, 5.306], [7.969, 4.474, 8.3], [9.904, 9.843, 5.294], [2.728, 4.519, 6.507], [9.814, 4.582, 12.144], [0.227, 0.651, 5.835], [0.451, 7.987, 6.675], [4.494, 1.259, 5.371], [7.474, 3.455, 12.003], [9.129, 10.09, 9.732], [8.419, 4.515, 9.826], [2.558, 8.268, 9.364], [1.352, 1.503, 9.787], [6.103, 8.058, 11.739], [8.563, 2.838, 5.912], [4.054, 3.312, 11.292], [8.208, 5.837, 5.882], [7.029, 1.88, 9.93], [2.876, 1.287, 7.459], [5.692, 1.495, 12.173], [8.455, 3.114, 7.526], [5.592, 3.574, 5.778], [2.058, 4.742, 12.268], [9.53, 8.482, 6.121], [0.432, 0.506, 7.45], [6.58, 5.996, 5.835], [1.726, 0.815, 5.172], [1.334, 7.702, 10.218], [4.114, 5.325, 6.769], [0.811, 6.047, 8.461], [7.326, 1.817, 5.496], [7.624, 7.694, 11.286], [2.944, 0.955, 11.855], [4.309, 1.693, 11.312], [4.567, 7.581, 11.659], [1.43, 6.865, 7.209], [7.159, 1.926, 11.556], [1.761, 5.754, 6.058], [8.364, 4.689, 11.432], [0.722, 4.031, 10.099], [8.563, 4.352, 5.226], [4.443, 5.963, 11.9], [5.712, 1.647, 7.61], [3.923, 8.127, 10.296], [5.797, 2.002, 6.039], [8.658, 8.77, 11.957], [2.737, 7.598, 7.84], [9.898, 2.016, 5.531], [8.197, 2.705, 22.815], [9.671, 9.704, 24.2], [9.139, 8.198, 16.762], [9.673, 2.704, 24.2], [1.834, 7.954, 23.097], [6.868, 8.022, 20.937], [0.467, 4.452, 24.567], [2.947, 6.204, 22.812], [7.018, 4.5, 21.087], [5.668, 6.206, 22.618], [8.526, 0.955, 24.628], [3.275, 4.454, 24.626], [8.195, 6.207, 22.816], [10.311, 4.02, 17.55], [6.005, 2.837, 20.345], [2.983, 7.916, 19.37], [0.466, 7.954, 24.57], [6.714, 5.221, 18.778], [5.667, 9.704, 22.619], [5.618, 9.588, 20.54], [4.332, 6.208, 18.57], [0.254, 6.24, 20.472], [0.42, 2.703, 22.612], [5.715, 0.953, 24.575], [2.949, 2.704, 22.812], [8.526, 7.956, 24.629], [4.421, 2.703, 24.202], [3.702, 10.002, 19.902], [7.084, 0.955, 23.104], [3.274, 0.955, 24.625], [3.499, 8.522, 17.395], [1.518, 9.593, 18.331], [7.086, 4.455, 23.102], [2.31, 3.478, 17.848], [5.898, 6.198, 20.46], [10.322, 9.574, 20.598], [0.418, 9.703, 22.613], [6.115, 10.094, 18.564], [0.418, 6.204, 22.613], [8.527, 4.456, 24.627], [5.796, 6.24, 17.156], [7.082, 7.955, 23.105], [1.836, 4.452, 23.097], [3.847, 2.466, 19.875], [3.072, 4.577, 19.502], [2.649, 1.064, 19.379], [9.74, 4.489, 20.294], [4.418, 9.703, 24.203], [1.588, 8.146, 20.852], [8.125, 2.682, 19.638], [7.738, 3.255, 16.984], [8.497, 4.368, 18.6], [1.835, 0.954, 23.096], [9.671, 6.204, 24.2], [9.578, 7.811, 20.801], [5.715, 4.453, 24.572], [1.353, 0.933, 20.878], [4.418, 6.202, 24.202], [5.67, 2.703, 22.618], [5.468, 0.409, 16.709], [1.752, 4.491, 20.951], [2.02, 9.418, 15.696], [3.273, 7.954, 24.624], [6.799, 7.717, 18.023], [0.466, 0.955, 24.568], [6.362, 0.957, 20.958], [3.224, 0.538, 17.319], [9.144, 9.898, 18.936], [9.999, 2.388, 20.695], [2.946, 9.704, 22.812], [8.195, 9.705, 22.816], [5.714, 7.954, 24.577], [0.862, 6.223, 14.93], [9.362, 6.723, 17.041], [5.685, 2.36, 18.072], [2.275, 6.777, 15.029], [5.517, 4.365, 16.472], [7.334, -0.186, 16.346], [1.157, 4.567, 15.047], [7.828, 9.299, 17.806], [4.655, 9.803, 15.302], [9.266, 0.721, 21.168], [3.699, 8.237, 14.875], [0.606, 1.942, 18.687], [5.882, 2.063, 15.681], [0.888, 2.331, 16.128], [4.635, 4.615, 20.647], [9.559, 6.391, 18.538], [0.31, 3.248, 14.91], [0.893, 2.996, 17.593], [8.224, 5.833, 16.586], [2.473, 9.663, 17.113], [4.448, 7.727, 20.625], [6.256, 3.068, 16.786], [1.834, 6.249, 19.126], [4.979, 7.085, 15.506], [3.856, 8.22, 13.036], [-1.126, 3.23, 14.697], [-0.059, 6.595, 13.879], [0.281, 6.417, 16.411]]}, "run_times": ["melt and quench of 2 cells with the learned potential PET-MAD, 64 runs (172 atoms): 2,113 to 5,304 s each on 4 vCPUs (AMD EPYC, Intel Xeon).", "r²SCAN relaxation, 128 runs (172 atoms): 117 to 1,075 s each on 16 vCPUs (AMD EPYC, Intel Xeon).", "HSE06 single point, 4 runs (172 atoms): 440 to 732 s each on 16 vCPUs (AMD EPYC, Intel Xeon)."]}